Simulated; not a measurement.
{"formula": "C15H14BrCuN3O2", "space_group": "P-1", "property": "refractive index and optical absorption", "method": {"name": "r²SCAN+rVV10 by independent particles, moved to HSE06's gap, without excitons, local fields, phonons or spin–orbit coupling", "program": "dft", "known_error": "We have no test on magnets, and in our tests on 54 other crystals with direct gaps over 1.2 eV, it missed the refractive index measured below the gap by 3% on average."}, "notes": ["The onsets share the error of HSE06's gap. In our tests on nine magnetic oxides of copper, HSE06's gap was always wider than the measured one, by 1.4 eV on average.", "Coordinates of k are in the reciprocal axes of the conventional cell.", "The remaining notes are on the crystal's structure and ground state.", "r²SCAN binds monovalent Cu in oxides too weakly against divalent Cu and the metal, by about 0.1 eV for each Cu atom in our test against measurement. So it makes Cu₂O unstable against CuO and Cu, though the real one is stable. r²SCAN binds monovalent Cu in halides too weakly against divalent Cu and the metal, by 0.3 to 0.5 eV for each Cu atom in our tests against measurement. So it makes the real CuCl, CuBr and CuI unstable, and halides with less Cu too stable.", "Without a U, the gap in r²SCAN+rVV10 of a compound with moments on an open d shell can be several times too narrow.", "r²SCAN+rVV10 can choose the wrong magnetic order, or give one to a crystal that really has none."], "caution": "Some of these results are doubtful; see the notes after them.", "values": {"refractive_index_at_long_wavelengths": 1.71, "electronic_permittivity": 2.94, "refractive_index_at_589_nm": 1.75, "refractive_index_at_589_nm_by_polarisation": {"at 33° from a": 1.62, "at 32° from b": 1.73, "at 26° from c": 1.88}, "birefringence_at_long_wavelengths": 0.241, "birefringence_at_589_nm": 0.266, "abbe_number": 29, "onset_of_direct_absorption_at_1_per_μm_eV": 3.93, "onset_above_band_gap_eV": 0.56, "onset_of_direct_absorption_at_10_per_μm_eV": 5.08, "direct_absorption_at_589_nm_per_μm": 0, "efficiency_of_an_ideal_solar_cell_0.5_μm_thick_by_direct_absorption_percent": 0.7}, "structure": {"cell": {"a": 7.952, "b": 9.471, "c": 10.101, "alpha": 92.07, "beta": 90.9, "gamma": 94.28}, "sites": [["N", "2i", 0.128, 0.3953, 0.3139], ["N", "2i", 0.1707, 0.3891, 0.5647], ["N", "2i", 0.2721, 0.5805, 0.0375], ["H", "2i", 0.0213, 0.187, 0.3297], ["H", "2i", 0.0782, 0.851, 0.1965], ["H", "2i", 0.1218, 0.6823, 0.6478], ["H", "2i", 0.1504, 0.8617, 0.4378], ["H", "2i", 0.1552, 0.3219, 0.8881], ["H", "2i", 0.1436, 0.1185, 0.0105], ["H", "2i", 0.1629, 0.566, 0.9816], ["H", "2i", 0.2028, 0.8875, 0.9035], ["H", "2i", 0.282, 0.1952, 0.2259], ["H", "2i", 0.3144, 0.4708, 0.7245], ["H", "2i", 0.3955, 0.6923, 0.8908], ["H", "2i", 0.4701, 0.039, 0.3367], ["H", "2i", 0.4741, 0.1922, 0.7685], ["H", "2i", 0.4768, 0.3413, 0.97], ["Cu", "2i", 0.3001, 0.491, 0.4242], ["C", "2i", 0.0077, 0.7835, 0.2637], ["C", "2i", 0.0095, 0.2946, 0.3714], ["C", "2i", 0.0442, 0.2975, 0.518], ["C", "2i", 0.0477, 0.7904, 0.3978], ["C", "2i", 0.1218, 0.4236, 0.1877], ["C", "2i", 0.1233, 0.3117, 0.7834], ["C", "2i", 0.2098, 0.396, 0.6944], ["C", "2i", 0.2286, 0.0508, 0.058], ["C", "2i", 0.2616, 0.9213, -0.0018], ["C", "2i", 0.2679, 0.5304, 0.1577], ["C", "2i", 0.3041, 0.0933, 0.1797], ["C", "2i", 0.3693, 0.8334, 0.0602], ["C", "2i", 0.3998, 0.6903, -0.0012], ["C", "2i", 0.4111, 0.0057, 0.2421], ["C", "2i", 0.4435, 0.8764, 0.1826], ["O", "2i", 0.0201, 0.3725, 0.1005], ["O", "2i", 0.378, 0.5639, 0.2462], ["Br", "2i", 0.4421, 0.6841, 0.5524]], "relaxed_in": "r²SCAN+rVV10", "starting_structure": "a measured one from the Crystallography Open Database"}, "ground_state": {"method": "r²SCAN+rVV10", "program": "dft", "energy_above_hull_meV_per_atom": 206, "magnetic_order": "ferromagnetic", "kind_of_order_is_decided_in_this_method": false}, "notes_on_the_results": {"notes": ["Every transition is moved up by 1.89 eV, which makes the least direct gap 3.38 eV, as in HSE06. That is also its band gap.", "The transition across r²SCAN+rVV10's least direct gap, at the zone-boundary point k = (0.5, 0, −0.5), is forbidden or nearly so: its Kane energy 2|p|²/m is under 0.01 eV. The first transition at that point whose mean Kane energy is 1 eV or more lies 2.93 eV higher.", "Direct absorption that is under 1 per μm, but can still matter in a thick piece, begins at the least direct gap of 3.38 eV.", "Some polarisation reaches 1 per μm at 3.40 eV, but from 3.72 to 3.92 eV none does, and only at 4.40 eV do they all. The first polarisation lies at 13° from a and the last at 34° from b, 41° apart. In between, the strongest absorption falls back to 0.10 per μm, at 3.88 eV.", "Up to 10 eV, the mean ε₂, smoothed by 0.1 eV, has peaks of 0.58 at 4.4 eV, 1.0 at 5.5 eV, 6.0 at 7.2 eV and 1.5 at 9.4 eV.", "The shift exceeds the gap that it corrects, so the strength of the absorption near the edge is uncertain. Where that absorption is strong, the index is uncertain too, even at long wavelengths. In a magnet one shift for all transitions is crude, and those within an ion's own shell, which colour many such crystals, are missing. Local fields, which are strong in a molecule or a molecular ion, would lower the index most along its bonds, and can halve the birefringence, though they hardly changed a carbonate's.", "A weaker band lies below the main absorption, and the onset at 1 per μm may be either's.", "The remaining notes are on the crystal's structure and ground state.", "The magnetic order is undecided, since the lowest states are too close to rank with confidence."]}, "run_times": {"this_property": ["HSE06 single point with band energies (72 atoms, 12 k-points, bands at 7 k-points, spin-polarised): 2.1 min on 32 vCPUs (Intel Xeon).", "r²SCAN+rVV10 single point with independent-particle optics (72 atoms, 64 k-points, 307 bands, k·p interpolation between the k-points, spin-polarised): 6.2 min on 16 vCPUs (Intel Xeon).", "r²SCAN+rVV10 single point with independent-particle optics (72 atoms, 64 k-points, 1 k-point for the optics, 87 empty bands, spin-polarised): 8.3 min on 16 vCPUs (Intel Xeon).", "Together these used 5.0 vCPU-hours."]}}